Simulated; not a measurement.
{"formula": "Na2TlLaI6", "space_group": "R3", "property": "orbital make-up of the electronic states", "method": {"name": "r²SCAN+rVV10, with Löwdin's projections of the states", "program": "our DFT code", "known_error": "In our tests on 61 crystals, our DFT code and VASP agreed within 0.05 eV on a centre and 1 point on a share nine times in ten, but another choice of orbitals often changes a share by 10 to 60% of itself, and typically moves a centre by 0.1 eV, or by 0.3 for an early metal's d and 0.7 for a metal's p."}, "notes": ["Our DFT code projects the states on free atoms' orbitals, made orthogonal by Löwdin's method, and our own script averages over energy, so counts and shares are approximate.", "A shell's centre is the mean energy of the middle 80% of its filled states, over all its element's atoms, and its marks are the means around their 10% and 90% points. Its count includes its share of the bonds, so a formally empty shell has one too.", "Energies are from the valence-band top, and states are counted down to −12 eV, or −17 for Tl 6s, Tl 6p, La 5d and I 5p. A shell may have gaps between its marks, so its centre is a mean and needn't be a level. Weight in a distant band can pull a mark far out, and the centre too.", "The shares of the highest filled and the lowest empty state are means over any states that are degenerate with them. Those within 0.3 eV can differ, since a flatter band nearby can outweigh that state.", "The rest of the states lies in shells that aren't named, such as most elements' outer s, or in no orbital, as between the atoms. Most metals' empty p shells aren't projected on, so their neighbours' counts and shares take in part of that weight.", "The d shell of La is wide enough to take in part of the neighbours' states, so its weight in the filled states can be too high.", "The f shell of La is empty in the free atom, so its count is mixed in from other states, and its weight in the filled states depends much on the projection.", "r²SCAN puts the empty f levels of La too low, so their share of the lowest empty states can be too high.", "These states are calculated without spin–orbit coupling, which would split I 5p and Tl 6p.", "The remaining notes are on the crystal's structure and ground state.", "Without spin–orbit coupling, the gap in r²SCAN+rVV10 of a halide of Tl or Pb is typically about 10% too narrow.", "With spin–orbit coupling a gap in r²SCAN+rVV10 is usually too narrow, so it needn't be nearer the real one than the gap without."], "values": {"filled_shells": {"Tl 6s": {"electrons_per_atom": 2.0, "centre_eV": -3.77, "lower_mark_eV": -4.6, "upper_mark_eV": -0.2}, "Tl 6p": {"electrons_per_atom": 0.9, "centre_eV": null, "lower_mark_eV": null, "upper_mark_eV": -1.0}, "La 5d": {"electrons_per_atom": 1.7, "centre_eV": null, "lower_mark_eV": null, "upper_mark_eV": -1.0}, "La 4f": {"electrons_per_atom": 0.2, "centre_eV": -0.99, "lower_mark_eV": -2.9, "upper_mark_eV": -0.4}, "I 5p": {"electrons_per_atom": 5.4, "centre_eV": -1.37, "lower_mark_eV": -2.3, "upper_mark_eV": -0.6}}, "shares_within_0.3_eV_of_the_valence_band_top_percent": {"I 5p": 78, "Tl 6s": 17, "La 5d": 2, "La 4f": 1, "the rest": 1}, "shares_within_0.3_eV_of_the_conduction_band_bottom_percent": {"La 4f": 94, "La 5d": 2, "I 5p": 1, "Tl 6p": 1, "the rest": 1}, "shares_of_the_highest_filled_state_percent": {"I 5p": 80, "Tl 6s": 16, "La 4f": 1, "La 5d": 1, "the rest": 2}, "shares_of_the_lowest_empty_state_percent": {"La 4f": 98, "Tl 6p": 1, "the rest": 1}}, "structure": {"cell": {"a": 8.076, "c": 22.158}, "sites": [["Na", "3a", 0, 0, 0], ["Na", "3a", 0, 0, 0.4888], ["Tl", "3a", 0, 0, 0.1897], ["La", "3a", 0, 0, 0.6765], ["I", "9b", 0.0069, 0.341, 0.7497], ["I", "9b", 0.0091, 0.6209, 0.2516]], "relaxed_in": "r²SCAN+rVV10", "starting_structure": "a calculated one from the Alexandria database"}, "ground_state": {"method": "r²SCAN+rVV10", "program": "our DFT code", "energy_above_hull_meV_per_atom": 58, "magnetic_order": "none"}, "notes_on_the_results": {"notes": ["Part of Tl 6p lies far down, among the s bands, which pull its lower mark down to −11.5 eV, and can pull its centre too, which comes out at −3.30 eV, so neither is given as a value.", "Part of La 5d lies far down, among the s bands, which pull its lower mark down to −9.9 eV, and can pull its centre too, which comes out at −2.46 eV, so neither is given as a value."]}, "run_times": {"this_property": ["Our DFT code, r²SCAN+rVV10 single point with density of states (10 atoms, 4×4×4 k-mesh, 9×9×9 k-mesh for the density of states): 40 s on 16 vCPUs (AMD EPYC)."]}}